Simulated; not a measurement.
{"formula": "ThRhAl", "space_group": "P-62m", "property": "a calculation that gave no result", "of": {"calculation": "a core-hole calculation", "settings": {"element": "Th", "functional": "hse06"}}, "method": {"name": "a core-hole calculation in HSE06, for the crystal as relaxed in r²SCAN", "program": "dft"}, "structure": {"cell": {"a": 7.157, "c": 4.163}, "sites": [["Th", "3f", 0.4204, 0, 0], ["Rh", "1a", 0, 0, 0], ["Rh", "2d", "1/3", "2/3", 0.5], ["Al", "3g", 0.7732, 0, 0.5]], "relaxed_in": "r²SCAN", "starting_structure": "a calculated one from the Materials Project"}, "ground_state": {"method": "r²SCAN", "program": "dft", "energy_above_hull_meV_per_atom": 0, "magnetic_order": "none"}, "notes_on_the_results": {"notes": ["The supercell needed more memory than a run is given here."]}, "run_times": {"this_calculation": ["HSE06 single point (9 atoms, 216 k-points): 65 s on 16 vCPUs (AMD EPYC).", "HSE06 ΔSCF core-level binding energy from a ground state and a spin-polarised core-hole run, out of memory (72 atoms, 3×3×3 k-mesh): 20 s on 32 vCPUs (AMD EPYC).", "Together these used 28 vCPU-minutes."]}}